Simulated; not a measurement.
{"formula": "Ni4Al3Ge", "space_group": "R3", "property": "orbital make-up of the electronic states", "method": {"name": "r²SCAN, with Löwdin's projections of the states", "program": "our DFT code", "known_error": "In our tests on 61 crystals, our DFT code and VASP agreed within 0.05 eV on a centre and 1 point on a share nine times in ten, but another choice of orbitals often changes a share by 10 to 60% of itself, and typically moves a centre by 0.1 eV, or by 0.3 for an early metal's d and 0.7 for a metal's p."}, "notes": ["Our DFT code projects the states on free atoms' orbitals, made orthogonal by Löwdin's method, and our own script averages over energy, so counts and shares are approximate.", "A shell's centre is the mean energy of the middle 80% of its filled states, over all its element's atoms, and its marks are the means around their 10% and 90% points. Its count includes its share of the bonds, so a formally empty shell has one too.", "Energies are from the Fermi level, and states are counted down to −12 eV, or −17 for Al 3p, Ge 4s and Ge 4p. A shell may have gaps between its marks, so its centre is a mean and needn't be a level. Weight in a distant band can pull a mark far out, and the centre too.", "Densities of states are of both spins, and are converged to about 5%, except beside narrow peaks and in dips. Those at the Fermi level are averaged over about 0.1 eV, so beside a steep edge they take in its tail.", "The rest of the states lies in shells that aren't named, such as most elements' outer s, or in no orbital, as between the atoms. Most metals' empty p shells aren't projected on, so their neighbours' counts and shares take in part of that weight."], "structure": {"cell": {"a": 6.516, "c": 7.869}, "sites": [["Ni", "3a", 0, 0, 0], ["Ni", "9b", 0.0299, 0.2629, 0.4772], ["Al", "9b", 0.1086, 0.7078, 0.9073], ["Ge", "3a", 0, 0, 0.7018]], "relaxed_in": "r²SCAN", "starting_structure": "a calculated one, made by putting other elements into a structure from the Materials Project or the Crystallography Open Database and relaxing it with the learned potential PET-OMat"}, "values": {"filled_shells": {"Ni 3d": {"electrons_per_atom": 8.9, "centre_eV": -2.62, "lower_mark_eV": -4.2, "upper_mark_eV": -1.4}, "Al 3p": {"electrons_per_atom": 2.4, "centre_eV": -4.74, "lower_mark_eV": -9.5, "upper_mark_eV": -1.5}, "Ge 4s": {"electrons_per_atom": 1.3, "centre_eV": -9.97, "lower_mark_eV": -12.2, "upper_mark_eV": -4.1}, "Ge 4p": {"electrons_per_atom": 3.0, "centre_eV": -5.09, "lower_mark_eV": -8.4, "upper_mark_eV": -1.8}}, "states_at_the_fermi_level_per_eV_per_atom": 0.24, "mean_states_per_eV_per_atom_in_ranges_from_the_fermi_level": {"−1.5 to 0 eV": 0.42, "−0.3 to 0 eV": 0.2, "0 to 0.3 eV": 0.37, "0 to 1.5 eV": 0.27}, "shares_at_the_fermi_level_percent": {"Ni 3d": 55, "Al 3p": 25, "Ge 4p": 8, "Ge 4s": 1, "the rest": 10}, "states_at_the_fermi_level_per_eV_per_atom_of_its_element": {"Ni 3d": 0.27, "Al 3p": 0.16, "Ge 4s": 0.027, "Ge 4p": 0.16}}, "ground_state": {"method": "r²SCAN", "program": "our DFT code", "energy_above_hull_meV_per_atom": 29, "magnetic_order": "none"}, "notes_on_the_results": {"notes": ["Within 1.5 eV of the Fermi level the density of states, per eV and atom and averaged over about 0.1 eV, is highest (0.92) at −1.20 eV. Within 1.5 eV of the Fermi level it is lowest (0.12) at −0.55 eV."]}, "run_times": {"this_property": ["Our DFT code, r²SCAN single point with density of states (8 atoms, 8×8×8 k-mesh, 14×14×14 k-mesh for the density of states): 27 s on 16 vCPUs (AMD EPYC)."]}}